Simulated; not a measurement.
{"formula": "Ca3IrO6", "space_group": "R-3", "property": "core-level shift in X-ray photoemission", "of": {"line": "O 1s", "reference": "IrO₂, in space group 136"}, "method": {"name": "r²SCAN without spin–orbit coupling, with a core electron taken out of one atom in a supercell of 40 atoms, and the valence electrons relaxed (ΔSCF). Our own script subtracts the reference crystal's result", "program": "VASP 6.6.1, with our DFT code and pydefect 0.10.1 for a charged supercell's images", "known_error": "Our only tests on magnets were ten lines of Fe, Co, Ni, NiO, Co₃Sn₂S₂, CuBi₂O₄ and VN (to which r²SCAN gives moments), of which divalent Cu's lay 1.5 eV below the measured one, and the others from 0.7 below to 0.4 above, while in ionic oxides without moments most lines were about 1 eV too high."}, "notes": ["The spins were started in the crystal's ferrimagnetic order. The reference, IrO₂, is calculated with no moments allowed, so any shift includes what the moments themselves do.", "The hole leaves the supercell charged. The screening part includes a correction of +0.43 eV for its periodic images, with the electrons' permittivity of 5.3 to 6.2 that our DFT code gives in PBEsol+U.", "Counted from the valence band's top, as the known error's measurements of such crystals are too, a shift tells as much of that top as of the atom's charge. Counted from the Fermi level, as most spectra are, the line would lie higher by up to that top's real distance from the conduction band. The top is r²SCAN's, whose error differs between kinds of state, so a small shift between two crystals with unlike tops may be the functional's.", "The sites of O are numbered as the structure lists them, and a value without a site is the mean over its atoms.", "A positive shift is a higher binding energy than the reference's. The initial-state part is from the level's depth in the ground state, and the screening part is positive where the hole is screened less well than in the reference. Satellites, vibrations and surfaces are left out.", "The level's depth is from the crystal's own cell, and the screening part from two runs of the supercell with the same settings, with the hole and without. There the hole's atom is a species of its own, and the others may have softer PAW files.", "The reference was calculated at its measured structure.", "The remaining notes are on the crystal's structure and ground state.", "With spin–orbit coupling a gap in r²SCAN is usually too narrow, so it needn't be nearer the real one than the gap without.", "The magnetic orders were compared without spin–orbit coupling, which is strong on Ir, and can change which is lowest.", "r²SCAN can choose the wrong magnetic order, or give one to a crystal that really has none."], "caution": "The crystal's structure or ground state is in some doubt; see the notes after the results.", "structure": {"cell": {"a": 9.363, "c": 10.912}, "sites": [["Ca", "18f", 0.042, 0.2697, 0.204], ["Ir", "3a", 0, 0, 0], ["Ir", "3b", 0, 0, 0.5], ["O", "18f", 0.027, 0.1786, 0.8956], ["O", "18f", 0.027, 0.1861, 0.4034]], "relaxed_in": "r²SCAN", "starting_structure": "a calculated one from the Open Quantum Materials Database"}, "values": {"binding_energy_from_the_valence_band_top_eV": 528.0, "binding_energy_shift_eV": -2.0, "initial_state_part_eV": -2.86, "screening_part_eV": 0.85, "binding_energy_from_the_valence_band_top_by_site_eV": {"O1": 528.08, "O2": 527.91}, "binding_energy_shift_by_site_eV": {"O1": -1.92, "O2": -2.09}, "initial_state_part_by_site_eV": {"O1": -2.8, "O2": -2.92}, "screening_part_by_site_eV": {"O1": 0.87, "O2": 0.84}, "counted_from": "the valence band's top", "reference_counted_from": "the Fermi level"}, "ground_state": {"method": "r²SCAN", "program": "our DFT code", "energy_above_hull_meV_per_atom": 0, "magnetic_order": "ferrimagnetic"}, "notes_on_the_results": {"notes": ["The remaining notes are on the crystal's structure and ground state.", "Its opposed Ir moments are equal, as in an antiferromagnet, and it counts as ferrimagnetic only because no symmetry relates their sites.", "Without a U, the gap in r²SCAN of a compound with moments on an open d shell can be several times too narrow."]}, "run_times": {"this_property": ["Our DFT code, PBEsol+U DFPT permittivity and Born charges with their ground state (20 atoms, 128 k-points, 128-point k-mesh for the field's response in a reduced basis, spin-polarised): 4.3 min on 16 vCPUs (AMD EPYC).", "pydefect, image-charge correction: 2 s on 4 vCPUs (Intel Xeon).", "Its runs, timed or not, include those on its reference."]}}